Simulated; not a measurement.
{"formula": "NaLiTcBr6", "space_group": "P-31c", "property": "relaxed structure and formation energy", "method": {"name": "r²SCAN+rVV10", "program": "dft"}, "notes": ["A learned potential took the relaxation's first steps, and DFT finished it. No distortion of lower symmetry was looked for, except any that an order of spins or orbitals brings, so the crystal may be unstable against one.", "The hull is built from a list of measured and predicted phases of these elements, in the same method. Most of those were relaxed by a learned potential and then loosely by DFT, which in a few left the potential's cell as it was.", "In our tests the cohesive energies of 22 transition metals missed by 0.4 eV per atom on average, and a compound carries its elements' errors in proportion.", "The density takes Tc's mass number as 98.", "The formation energy is relative to bcc Na, bcc Li, hcp Tc and solid Br₂.", "Our list of phases has no other structure of this formula, so none was compared.", "Technetium has no stable isotope, so this crystal is radioactive.", "Its gap is called direct or indirect in the zone of the magnetic cell, which is twice as large as the crystal's primitive cell and folds its bands.", "Without a U, the gap in r²SCAN+rVV10 of a compound with moments on an open d shell can be several times too narrow.", "r²SCAN+rVV10 can choose the wrong magnetic order, or give one to a crystal that really has none."], "structure": {"cell": {"a": 6.681, "c": 12.509}, "sites": [["Na", "2b", 0, 0, 0], ["Li", "2c", "1/3", "2/3", 0.25], ["Tc", "2d", "2/3", "1/3", 0.25], ["Br", "12i", 0.0175, 0.3681, 0.6333]], "relaxed_in": "r²SCAN+rVV10", "before_relaxation": {"source": "a calculated one from the Alexandria database", "space_group": "P-31c", "cell": {"a": 6.824, "c": 12.985}, "sites": [["Na", "2b", 0, 0, 0], ["Li", "2c", "1/3", "2/3", 0.25], ["Tc", "2d", "2/3", "1/3", 0.25], ["Br", "12i", 0.0207, 0.373, 0.6369]]}}, "values": {"formation_energy_eV_per_atom": -1.102, "energy_above_hull_meV_per_atom": 15, "cohesive_energy_eV_per_atom": 3.13, "band_gap_eV": 1.76, "gap_is_direct": false, "least_direct_gap_eV": 1.79, "density_g_per_cm3": 4.17, "volume_Å3_per_atom": 26.86, "magnetic_order": "antiferromagnetic", "kind_of_order_is_decided_in_this_method": true, "net_moment_μB_per_formula_unit": 0.0, "dimensions_of_bonding": 3, "is_polar": false, "nearest_neighbours_Å": {"Tc–Br": 2.52, "Li–Br": 2.67, "Na–Br": 2.92}, "neighbours": {"Na": "6 Br at 2.92 Å [NaBr₆ octahedron]", "Li": "6 Br at 2.67 Å [LiBr₆ octahedron, angles 81 to 94°]", "Tc": "6 Br at 2.52 Å [TcBr₆ octahedron, angles 87 to 93°]", "Br": "1 Tc at 2.52 Å, 1 Li at 2.67 Å and 1 Na at 2.92 Å"}, "shortest_distances_of_other_pairs_Å": {"Li–Tc": 3.86}, "lowest_mixture_of_other_formulas": [{"formula": "Li2TcBr6", "space_group": "R-3", "share_of_atoms": 0.5, "formation_energy_eV_per_atom": -1.119, "structure_is_from": "our own calculations"}, {"formula": "TcBr4", "space_group": "Pbca", "share_of_atoms": 0.278, "formation_energy_eV_per_atom": -0.566, "structure_is_from": "the Materials Project"}, {"formula": "NaBr", "space_group": "Fm-3m", "share_of_atoms": 0.222, "formation_energy_eV_per_atom": -1.8, "structure_is_from": "the Materials Project"}], "energy_above_that_mixture_meV_per_atom": 15}, "notes_on_the_results": {"notes": ["Through its 6 Br, Na shares corners with 6 Li and 6 Tc. Through its 6 Br, Li shares edges with 3 Tc, and corners with 6 Na. Through its 6 Br, Tc shares edges with 3 Li, and corners with 6 Na."], "on_the_method": {"known_error": "On compounds with a large volume per atom in our tests, it missed measured formation enthalpies by 0.06 eV per atom and volumes by 1.7% on average. Its competing phases and elements may have used any of our builds. Put on one zero, their energies agreed within 0.13 meV per atom in nine of ten, but about one magnetic run in fifty ended in another state."}}, "run_times": {"relaxation_and_ground_state": ["The learned potential PET-MAD, first guess at the structure, which DFT may not use (18 atoms): 17 s on 4 vCPUs (AMD EPYC).", "r²SCAN+rVV10 single point, 4 runs (18 atoms, 32 k-points): from 15 s (light settings) to 20 s (spin-polarised) on 4 vCPUs (Intel Xeon), summing to 69 s.", "r²SCAN+rVV10 single point, 6 runs (spin-polarised): from 8 s (18 atoms, 108 k-points) to 55 s (36 atoms, 54 k-points) on 16 vCPUs, summing to 2.2 min.", "r²SCAN+rVV10 relaxation (18 atoms, 32 k-points, spin-polarised, 5 steps): 12 s on 16 vCPUs (Intel Xeon).", "r²SCAN+rVV10 single point with band energies, 4 runs (36 atoms, 54 k-points, spin-polarised): from 59 s (bands at 17 k-points) to 2.1 min (bands at 58 k-points) on 16 vCPUs (Intel Xeon), summing to 6.7 min.", "Together these used 2.5 vCPU-hours."]}}